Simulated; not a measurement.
{"formula": "BaSr2O3", "space_group": "Immm", "property": "point defect", "of": {"defect": "F on O's site", "site": ["O", "2d", 0.5, 0, 0.5]}, "method": {"name": "r²SCAN supercell at one k-point, searched from several starting structures in PBEsol, relaxed in VASP, given its energies by single points in our DFT code, corrected for its size, and set against HSE06's band edges", "program": "VASP 6.6.1 for the supercells' structures, with our DFT code for their energies, our DFT code for the band edges and the permittivity, and pydefect 0.10.1 for the correction", "known_error": "Twenty donors' levels were 0.15 eV from measured ones on average, but the seven deeper than 0.1 eV were 0.4 off and the worst 1.4; formation energies were 0.5 eV off for Schottky and Frenkel pairs, nearly all in halides, and a like calculation of neutral oxygen vacancies was 0.8 eV off. All those tests but the oxygen vacancies' had VASP's energies for the supercells, and not our DFT code's. The cells weren't relaxed again in our DFT code, which would usually change the energies only slightly."}, "notes": ["Charges from +1 to −1 were calculated, in a supercell of 54 atoms whose images lie 11.2 Å apart. There, at one mean-value k-point, away from Γ, VASP relaxed eleven defect structures with PBEsol, and then, with r²SCAN, the best at each charge that the defect held. A relaxation stops, often at its first step in the second functional, once it is predicted to gain under 4 meV more in the first or 8 meV in the second, and that gain is counted. One that runs out of steps may have up to 50 meV left. The size correction (after Kumagai and Oba) uses a static permittivity of 24 to 33 by axis. Of two sites it is on the one that is lowest at a charge of +1, by 0.04 eV in PBEsol. Its other charges were started only there, and on another site its levels may differ.", "The remaining notes are on the crystal's structure and ground state.", "The gap in r²SCAN is typically 20 to 30% too narrow, by our tests."], "caution": "Some of these results are doubtful; see the notes after them.", "structure": {"cell": {"a": 3.726, "b": 5.301, "c": 11.267}, "sites": [["Ba", "2a", 0, 0, 0], ["Sr", "4i", 0, 0, 0.3316], ["O", "2d", 0.5, 0, 0.5], ["O", "4j", 0.5, 0, 0.1783]], "relaxed_in": "r²SCAN", "starting_structure": "a calculated one from the Alexandria database"}, "values": {"host_band_gap_eV": 3.92, "stable_charges": [1, 0], "further_charges_may_be_stable": true, "transition_levels": [{"charges": "+1/0", "above_valence_band_eV": 3.92, "below_conduction_band_eV": 0.01, "kind": "shallow donor"}], "formation_energy_with_fermi_level_at_valence_band_top_eV": {"+1": -2.96, "0": 0.95}, "formation_energy_with_fermi_level_in_mid_gap_eV": -1.0, "growth_for_these_energies": {"favours_the_defect": "most", "chemical_potentials_from_elements_at_0_K_eV": {"F": -6.25, "O": -5.46}, "in_equilibrium_with": ["the phases into which the crystal would decompose, in its place", "solid BaO from the Materials Project", "solid BaF₂ from the Materials Project", "solid Ba₂O from our own calculations"]}}, "ground_state": {"method": "r²SCAN", "program": "our DFT code", "energy_above_hull_meV_per_atom": 25, "magnetic_order": "none"}, "notes_on_the_results": {"notes": ["Aligned by the mean electrostatic potential, HSE06's valence-band top lies 0.75 eV below r²SCAN's, and its conduction-band bottom 0.34 eV above r²SCAN's, whose gap is 2.84 eV with the supercell's settings. Unless it is said below, a deep level stays put while those edges move, so its depth changes by that edge's shift.", "The formation energies and levels are from single points in our DFT code with r²SCAN, at the same k-point, on the structures that VASP relaxed: the perfect cell's and the defect's at a charge of +1. The elements' energies are our DFT code's too, as the chemical potentials are. The structures, the spins, the orbitals that decide which states count and the band masses are VASP's. So are r²SCAN's own gap and band edges above.", "The level (+1/0) is shallow: no deeper state of its electron was found by a search that began in PBEsol, and a hydrogen-like model with a calculated band mass of 0.5 free-electron masses binds it by under 0.01 eV.", "At a charge of +1, it has 2 Ba at 2.72 Å and 4 Sr at 2.75 Å, where O had 2 Ba at 2.65 Å and 4 Sr at 2.66 Å.", "These energies put the crystal 25 meV per atom above its competing phases of other formulas, which is within the functional's error, so it is taken as level with them, which narrows the chemical potentials' range or fixes them.", "At a charge of −1 the extra electrons spread widely from each of the search's usual starting structures that settled in PBEsol, whose conduction band lies too low. So four distorted starting structures were relaxed again at a k-point where that band lies 0.28 eV higher. None gave a settled structure with those electrons localised in the gap. A DX centre isn't ruled out.", "F₂ and O₂ are taken as no richer than at 1000 K and 1 bar, and all else is at 0 K. With the Fermi level less than 2.96 eV above the valence-band top its energy is below zero, so it would form until it had pushed the Fermi level back.", "Only the nearest neighbours are listed, so longer bonds may be left out. HSE06 often makes so wide a gap too narrow, by a few tenths of an eV or, in the widest, by over 2 eV, so levels may lie further from one edge or both than is given, and one just inside the true gap may be missed. The edges' error also passes into the formation energies of charged states, and of those with a shallow or localised carrier.", "Another form of this crystal is 4 meV per atom lower, so this one may be unstable to a distortion that this supercell can't hold."]}, "run_times": {"this_property": ["Our DFT code, r²SCAN single point (6 atoms, 72 k-points): 7 s on 4 vCPUs (AMD EPYC).", "Our DFT code, HSE06 single point with band energies (6 atoms, 72 k-points, bands at 1 k-point): 9 s on 16 vCPUs (AMD EPYC).", "Our DFT code, r²SCAN single point with band energies (6 atoms, 243 k-points, bands at 4 k-points): 8 s on 4 vCPUs (AMD EPYC).", "Our DFT code, r²SCAN DFPT Γ-point phonons, permittivity and Born charges with their ground state (6 atoms, 135 k-points, further k-points of its own for the field's response): 19 s on 16 vCPUs (AMD EPYC).", "pydefect, finite-size charge corrections, 10 runs: 2 to 3 s each on 4 vCPUs, summing to 27 s.", "Our DFT code, r²SCAN single point, 2 runs (54 atoms, 1 k-point): 28 s (charged cell) and 42 s on 4 vCPUs (Intel Xeon).", "Its runs, timed or not, include those on the perfect crystal, and any on an element, but not those behind its hull of competing phases."]}}